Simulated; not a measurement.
{"formula": "NaTlGa2Cl8", "space_group": "R-3", "property": "band gap", "method": {"name": "HSE06, without phonons or spin–orbit coupling, but for the values that name the coupling", "program": "dft", "known_error": "In our tests on ten halides of Tl or Pb, HSE06 without spin–orbit coupling missed the measured gap by 0.3 eV on average, either way."}, "notes": ["The change that spin–orbit coupling makes to the gap is from HSE06 made self-consistent with it.", "In our tests on five halides of Tl or Pb, HSE06's gap with the coupling was 0.4 to 1.0 eV narrower than the measured one.", "Coordinates of k are in the reciprocal axes of the conventional cell."], "structure": {"cell": {"a": 6.339, "c": 26.901}, "sites": [["Na", "3a", 0, 0, 0], ["Tl", "3b", 0, 0, 0.5], ["Ga", "6c", 0, 0, 0.2474], ["Cl", "6c", 0, 0, 0.1664], ["Cl", "18f", -0.0065, 0.3536, 0.9394]], "relaxed_in": "r²SCAN+rVV10", "starting_structure": "a calculated one from the Alexandria database"}, "values": {"band_gap_eV": 6.21, "gap_type": "indirect", "valence_top_at": "zone-boundary point k = (0.5, 0, 0.5)", "conduction_bottom_at": "Γ", "least_direct_gap_eV": 6.26, "least_direct_gap_at": "Γ", "band_gap_with_spin_orbit_eV": 5.92, "least_direct_gap_with_spin_orbit_eV": 5.98}, "ground_state": {"method": "r²SCAN+rVV10", "program": "dft", "energy_above_hull_meV_per_atom": 0, "band_gap_eV": 5.32, "band_gap_with_spin_orbit_eV": 5.07, "magnetic_order": "none"}, "run_times": {"this_property": ["HSE06 single point with band energies, 2 runs (12 atoms): 6 s (16 k-points, bands at 2 k-points) and 24 s (25 k-points, bands at 3 k-points) on 16 vCPUs.", "HSE06+SOC single point with band energies (12 atoms, 16 k-points, bands at 2 k-points): 51 s on 16 vCPUs (AMD EPYC).", "Together these used 22 vCPU-minutes."]}}